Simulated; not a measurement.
{"formula": "Ni2Al3", "space_group": "P-3m1", "property": "thermal expansion", "method": {"name": "the quasi-harmonic approximation to first order (Grüneisen's relation), by finite displacements in r²SCAN", "program": "The DFT code for the forces and stresses, with our own scripts for the phonons and their sums", "known_error": "In our test of r²SCAN on 24 metals, mostly elements, the mean coefficient near 300 K was typically 10% from the measured one, and nine in ten were within 27%, while along an axis r²SCAN and PBEsol differed by up to 7 × 10⁻⁶/K in seven metals, and by 17 in a layered one."}, "notes": ["The phonons are frozen waves at 2 special wavevectors, in supercells of up to 20 atoms, with the crystal pulled and pushed by up to 0.8%.", "The modes and the stiffness are kept as at 0 K, so above 300 K a real crystal's coefficient usually rises further than these do.", "The full quasi-harmonic approximation, which lets the crystal soften as it swells and here, as a simplification, takes each frequency as a straight line in the strain, is no surer than the first order.", "In our test, a finer set of wavevectors typically moved the Grüneisen parameter of a group of modes by under 0.1, but by up to 0.4, and its mean frequency by up to 6%.", "The listed modes are at the volume of 0 K, and their Grüneisen parameters are for pressure from all sides. A single mode's is less sure than a group's, above all at a low frequency.", "In a metal the axes are much less sure than their mean.", "Left out are defects, melting and other changes of phase, and any anharmonicity beyond the modes' shift with strain.", "A mean coefficient is over the directions, and at one temperature unless a range is named. The bulk moduli are Reuss's bound. Those at 0 and 300 K are the static lattice's at those temperatures' volumes, so they have only the softening that comes from swelling. The modes are grouped by frequency, and their Grüneisen parameters are weighted by heat capacity. Those, the thermal pressures and any compliances are at the volume of 0 K with zero-point motion, and the mean coefficient is the thermal pressure over three times the modulus there.", "Wavevectors q are in the reciprocal axes of the conventional cell."], "values": {"mean_linear_expansion_at_300_K_1e-6_per_K": 9.8, "expansion_by_axis_at_300_K_1e-6_per_K": {"a": 10.6, "b": 10.6, "c": 8.0}, "thermal_pressure_by_axis_at_300_K_MPa_per_K": {"a": 4.2, "b": 4.2, "c": 3.9}, "compliances_at_0_K_per_TPa": {"S11 + S12": 3.2, "S13": -0.75, "S33": 3.65}, "mean_linear_expansion_by_temperature_1e-6_per_K": {"100 K": 4.2, "200 K": 8.3, "300 K": 9.8, "400 K": 10.4, "500 K": 10.7, "700 K": 11.0, "1000 K": 11.2, "1300 K": 11.3}, "mean_linear_expansion_from_300_to_1000_K_1e-6_per_K": 10.8, "fully_quasi_harmonic_expansion_at_300_K_1e-6_per_K": 10.2, "mean_gruneisen_parameter_at_300_K": 1.54, "mean_frequency_by_third_of_the_modes_cm-1": {"lowest": 163, "middle": 242, "highest": 357}, "gruneisen_parameter_by_third_of_the_modes": {"lowest": 1.3, "middle": 1.6, "highest": 1.7}, "part_of_mean_expansion_by_third_of_the_modes_1e-6_per_K": {"lowest": 3.0, "middle": 3.5, "highest": 3.2}, "thermal_pressure_at_300_K_MPa_per_K": 4.1, "zero_point_swelling_percent_of_volume": 0.63, "volume_at_300_K_Å3_per_atom": 13.67, "density_at_300_K_g_per_cm3": 4.82, "static_bulk_modulus_GPa": 145, "bulk_modulus_at_0_K_GPa": 142, "bulk_modulus_at_300_K_GPa": 139, "heat_capacity_at_constant_pressure_at_300_K_J_per_K_mol_atoms": 22.3, "specific_heat_at_300_K_J_per_g_K": 0.563, "electrons_part_of_heat_capacity_J_per_K_mol_atoms": 0.2, "calculated_wavevectors": [{"at": "q = (0, 0, 1/4)", "percent_of_zone": 25.0, "modes_as_cm-1_and_gruneisen_parameter": [[74, 1.1], [74, 1.1], [126, 1.6], [190, 1.69], [190, 1.69], [224, 1.24], [241, 1.52], [244, 1.85], [244, 1.85], [299, 1.85], [299, 1.85], [347, 1.65], [369, 1.74], [369, 1.74], [386, 1.56]]}, {"at": "q = (1/2, 0, 1/4)", "percent_of_zone": 75.0, "modes_as_cm-1_and_gruneisen_parameter": [[156, 1.2], [159, 0.7], [175, 1.49], [180, 1.57], [201, 1.62], [213, 1.85], [224, 1.59], [229, 1.49], [242, 1.51], [286, 1.62], [299, 1.76], [340, 1.7], [376, 1.82], [380, 1.63], [398, 1.66]]}]}, "measured": ["Measured: density 4.787 g/cm³ (X-ray).", "Measured: density 4.9 g/cm³."], "structure": {"cell": {"a": 4.007, "c": 4.861}, "sites": [["Ni", "2d", "1/3", "2/3", 0.1462], ["Al", "1a", 0, 0, 0], ["Al", "2d", "1/3", "2/3", 0.6484]], "relaxed_in": "r²SCAN", "starting_structure": "a calculated one from the Materials Project"}, "ground_state": {"method": "r²SCAN", "program": "dft", "energy_above_hull_meV_per_atom": 0, "magnetic_order": "none"}, "notes_on_the_results": {"notes": ["The wavevectors were chosen by the learned potentials PET-OMAD and PET-MAD, which give 11.3 and 9.7 × 10⁻⁶/K for the mean coefficient, on structures that the potentials relaxed and DFT didn't. In our tests such a set typically missed a denser one's mean coefficient by 1%, and one time in ten by 4%, and an axis by three times as much.", "No mode at these wavevectors has a negative Grüneisen parameter.", "In DFT the crystal has no imaginary mode at the wavevectors that were calculated for these numbers, near the volume that zero-point motion gives it. The electrons are smeared by 0.25 eV, which can hide an instability that comes from states near the Fermi level. The crystal is stable throughout the zone in the learned potentials PET-OMAD, PET-MAD and PET-OMat, on structures that the potentials relaxed and DFT didn't.", "A separate calculation of its harmonic spectrum, by frozen waves, found no imaginary mode at its own wavevectors."]}, "run_times": {"this_property": ["The learned potential PET-OMAD, relaxation, and quasi-harmonic phonons in supercells (5-atom unit cell): 26 s on 4 vCPUs (AMD EPYC).", "The learned potential PET-MAD, relaxation, and quasi-harmonic phonons in supercells (5-atom unit cell): 36 s on 4 vCPUs (AMD EPYC).", "The learned potential PET-OMat, relaxation, and quasi-harmonic phonons in supercells (5-atom unit cell): 31 s on 4 vCPUs (AMD EPYC).", "r²SCAN single point, 14 runs (5 atoms, 1,470 k-points): 10 to 18 s each on 4 vCPUs (AMD EPYC), summing to 3.1 min.", "r²SCAN single point, 32 runs (20 atoms): from 16 s to 29 s (both of those: 96 k-points) on 16 vCPUs (AMD EPYC), summing to 12 min.", "Together these used 3.5 vCPU-hours."]}}